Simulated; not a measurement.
{"formula": "Ba2BiIrO6", "space_group": "P-1", "property": "pair of antisites", "of": {"defect": "two of Ba, Bi and Ir on each other's sites", "charge": 0}, "method": {"name": "r²SCAN supercell, relaxed in a fixed cell", "program": "dft", "known_error": "It wasn't checked against measurement; in our tests larger cells changed it by up to 0.52 eV, and may change it by more where the two atoms aren't neighbours or leave their sites."}, "notes": ["Only the neutral defect was calculated, though in a crystal with a gap a charged one may cost less.", "The values leave out spin–orbit coupling.", "The remaining notes are on the crystal's structure and ground state.", "The crystal's structure is within 0.1 Å of space group R-3.", "The magnetic orders were compared without spin–orbit coupling, which is strong on Ir, and can change which is lowest.", "r²SCAN can choose the wrong magnetic order, or give one to a crystal that really has none."], "caution": "The crystal's structure or ground state is in some doubt; see the notes after the results.", "values": {"energy_to_exchange_two_nearby_atoms_eV": null}, "structure": {"cell": {"a": 5.953, "b": 5.959, "c": 5.962, "alpha": 60.95, "beta": 60.95, "gamma": 60.96}, "sites": [["Ba", "2i", 0.2514, 0.2514, 0.2515], ["Bi", "1a", 0, 0, 0], ["Ir", "1h", 0.5, 0.5, 0.5], ["O", "2i", 0.2287, 0.3105, 0.7301], ["O", "2i", 0.265, 0.7761, 0.687], ["O", "2i", 0.3132, 0.7272, 0.2241]], "relaxed_in": "r²SCAN", "starting_structure": "a calculated one from the Materials Project"}, "ground_state": {"method": "r²SCAN", "program": "dft", "energy_above_hull_meV_per_atom": 20, "magnetic_order": "antiferromagnetic"}, "notes_on_the_results": {"notes": ["Its energy isn't settled. The crystal itself has a lower form, into which the defect lets it relax. With both atoms back on their own sites, the supercell of 60 atoms relaxes to 4 meV per atom under the crystal, or 0.24 eV in all. There O has moved furthest, by 0.11 Å, and to within 0.1 Å the space group is P-1. In a supercell of 60 atoms that repeats every 10.3 Å, the calculation gave 1.48 eV for the exchange of Bi–Ir (4.24 Å). The swap is set against the supercell relaxed without it, which lies 0.24 eV under the undistorted crystal. The cell's net moment changed by 2.00 μB. A lone swap's energy in this crystal may be very different, so nothing here counts as a value. A learned potential (PET-OMat) finds the crystal itself ready to distort, as DFT does, so DFT started from the undistorted crystal. Other minima weren't looked for, and one may be lower.", "The remaining notes are on the crystal's structure and ground state.", "Without a U, the gap in r²SCAN of a compound with moments on an open d shell can be several times too narrow."]}, "run_times": {"this_property": ["The learned potential PET-OMat, relaxations of a supercell with an antisite pair (60 atoms, 5 defect positions): 53 s on 16 vCPUs (AMD EPYC).", "r²SCAN relaxation in a fixed cell, 6 runs (60 atoms, 18 k-points, spin-polarised): from 1.9 min (10 steps) to 14 min (41 steps) on 16 vCPUs, summing to 32 min.", "r²SCAN single point, 11 runs (spin-polarised): from 13 s (20 atoms, 54 k-points) to 5.4 min (60 atoms, 48 k-points) on 16 vCPUs, summing to 23 min.", "Together these used 15 vCPU-hours.", "Its runs, timed or not, include those on the perfect crystal."]}}